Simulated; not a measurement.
{"formula": "Ag2GeTeS2", "space_group": "Imm2", "property": "point defect", "of": {"defect": "V on Ge's site"}, "method": {"name": "HSE06 supercell at one k-point, with the atoms held where r²SCAN+rVV10 left them after a search in PBEsol, and corrected for its size", "program": "VASP 6.6.1, with our DFT code for the band gap and the permittivities, our DFT code for the step to the valence-band top, and pydefect 0.10.1 for the correction", "known_error": "Twelve levels of V to Ni in five semiconductors, none an oxide or halide, lay 0.2 eV too near the valence band on average and up to 0.75. Any check of this hybrid's levels against measurement, here or in the notes, used r²SCAN's step from the supercell's highest filled level to the valence-band top. None was repeated with the hybrid's own step, which is used here. That step is calculated in our DFT code, and is taken to be the same in VASP."}, "notes": ["Where V has a partly filled d or f shell, its levels are less sure, since its structures and spins come from semilocal functionals, and a hybrid too can misplace such a shell.", "Only the nearest neighbours are listed, so longer bonds may be left out.", "The remaining notes are on the crystal's structure and ground state.", "r²SCAN+rVV10 puts Cu's and Ag's filled d levels too high, so such a compound's gap is typically 0.6 to 1.1 eV too narrow, and can close."], "caution": "Some of these results are doubtful; see the notes after them.", "values": {"host_band_gap_eV": 0.98, "stable_charges": [0, -1], "transition_levels": [{"charges": "0/-1", "above_valence_band_eV": 0.48, "below_conduction_band_eV": 0.5}]}, "structure": {"cell": {"a": 4.113, "b": 11.938, "c": 6.065}, "sites": [["Ag", "4d", 0, 0.3204, 0], ["Ge", "2a", 0, 0, 0.0779], ["Te", "2b", 0, 0.5, 0.3006], ["S", "4d", 0, 0.1577, 0.2643]], "relaxed_in": "r²SCAN+rVV10", "starting_structure": "a calculated one, made by putting other elements into a structure from the Materials Project or the Crystallography Open Database and relaxing it with the learned potential PET-OMat"}, "ground_state": {"method": "r²SCAN+rVV10", "program": "our DFT code", "energy_above_hull_meV_per_atom": 37, "magnetic_order": "none"}, "notes_on_the_results": {"notes": ["Charges from +1 to −3 were calculated, in a supercell of 48 atoms whose images lie 10.2 Å apart. There, at one mean-value k-point, away from Γ, VASP relaxed 27 defect structures with PBEsol, and then, with r²SCAN+rVV10, the best at each charge that the defect held. A relaxation stops, often at its first step in the second functional, once it is predicted to gain under 4 meV more in the first or 8 meV in the second, and that gain is counted. One that runs out of steps may have up to 50 meV left. The size correction (after Kumagai and Oba) uses a static permittivity of 9.9 to 12.3 by axis, from our DFT code's perturbation theory with r²SCAN. That functional gives this crystal a direct gap of only 0.42 eV, so the permittivity is a rough one, from a coarse k-mesh that avoids the points of high symmetry.", "VASP then ran HSE06 on three of the defect's structures and on the perfect cell, with the atoms held. Those are the states that were stable in r²SCAN or might become so, with any other spin that lay lowest in PBEsol but that neither of the two could hold, and the hybrid hasn't tested any other charge. The valence-band top is the perfect cell's highest level, moved by HSE06's own step from its k-point to the true top, and the gap of 1.0 eV is HSE06's by our DFT code. These values leave out spin–orbit coupling, which hardly changes the ground state's gap. The step from the perfect cell's highest filled level to the valence-band top is 0.41 eV, by two HSE06 runs in our DFT code on r²SCAN+rVV10's structures: the perfect supercell at its one k-point, and the crystal's own cell on a k-mesh. Having only one k-point shifts that level, usually downwards through the exact exchange, and counting the step from it cancels that error.", "As the Fermi level rises through the gap, the defect's charge goes from 0 to −1. (0/−1) lies 0.48 eV above the valence-band top and 0.50 eV below the conduction-band bottom. No positive state was found to be stable in the gap (though the crossing (+1/0) lies only 0.50 eV inside the valence band).", "Counting from the valence-band top, the study from r²SCAN+rVV10's energies, in the same gap, has (0/−1) at 0.88 eV.", "At a charge of 0, with one unpaired electron and 76% of the atoms' spin on one V, it has 2 S at 2.17 Å and 2 Te at 2.68 Å, where Ge had 2 S at 2.20 Å and 2 Te at 2.66 Å. At a charge of −1, with two unpaired electrons and 90% of the atoms' spin on one V, it has 2 S at 2.24 Å and 2 Te at 2.67 Å, where Ge had 2 S at 2.20 Å and 2 Te at 2.66 Å."]}, "run_times": {"this_property": ["Our DFT code, r²SCAN single point, 2 runs (6 atoms): 9 s (64 k-points) and 15 s (240 k-points) on 4 vCPUs (AMD EPYC).", "Our DFT code, r²SCAN single point with band energies, 2 runs (6 atoms, 144 k-points): 9 s (bands at 4 k-points) and 29 s (bands at 162 k-points) on 4 vCPUs (AMD EPYC).", "Our DFT code, HSE06 single point with band energies (6 atoms, 135 k-points, bands at 1 k-point): 70 s on 16 vCPUs (AMD EPYC).", "Our DFT code, HSE06 single point (6 atoms, 135 k-points): 60 s on 16 vCPUs (AMD EPYC).", "Our DFT code, r²SCAN single point with band energies (6 atoms, 135 k-points, bands at 4 k-points): 11 s on 4 vCPUs (Intel Xeon 6975P-C).", "Our DFT code, r²SCAN DFPT permittivity and Born charges with their ground state (6 atoms, 48 k-points): 1.7 min on 4 vCPUs (AMD EPYC).", "Our DFT code, r²SCAN DFPT Γ-point phonons with their ground state (6 atoms, 48 k-points): 5.9 min on 4 vCPUs (AMD EPYC 9R45).", "pydefect, finite-size charge corrections, 32 runs: 2 to 3 s each on 4 vCPUs, summing to 72 s.", "Our DFT code, HSE06 single point of the perfect supercell for the step to the valence-band top (48 atoms, 1 k-point): 13 s on 16 vCPUs (Intel Xeon).", "Our DFT code, HSE06 single point with band edges for the step to the valence-band top (6 atoms, 175 k-points): 13 s on 16 vCPUs (Intel Xeon).", "Its runs, timed or not, include those on the perfect crystal, and the semilocal search for the defect's structures."]}}